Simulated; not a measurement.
{"formula": "GdNiSb2", "space_group": "P4/nmm", "property": "relaxed structure and formation energy", "method": {"name": "r²SCAN", "program": "dft", "known_error": "On compounds other than oxides and halides in our tests, it missed measured formation enthalpies by 0.06 eV per atom and volumes by 1.6% on average. Its competing phases and elements may have used one too. Put on one zero, their energies agreed within 0.13 meV per atom in nine of ten, but about one magnetic run in fifty ended in another state."}, "notes": ["A learned potential took the relaxation's first steps, and DFT finished it. No distortion of lower symmetry was looked for, except any that an order of spins or orbitals brings, so the crystal may be unstable against one.", "The values with spin–orbit coupling rest on a further run, with no atom moved and the spins started along c. All the others leave it out.", "The hull is built from a list of measured and predicted phases of these elements, in the same method. Most of those were relaxed by a learned potential and then loosely by DFT, which in a few left the potential's cell as it was.", "In our tests the cohesive energies of 22 transition metals missed by 0.4 eV per atom on average, and a compound carries its elements' errors in proportion.", "The states at the Fermi level are averaged over about 0.1 eV.", "A label such as Sb1 counts that element's sites, in the structure's order.", "Our list of phases has no other structure of this formula, so none was compared.", "r²SCAN can choose the wrong magnetic order in a metal."], "values": {"formation_energy_eV_per_atom": -0.749, "energy_above_hull_meV_per_atom": 54, "cohesive_energy_eV_per_atom": 4.19, "band_gap_eV": 0.0, "states_at_fermi_level_per_eV_per_atom": 0.55, "unenhanced_sommerfeld_coefficient_mJ_per_K2_per_mol_of_atoms": 1.3, "density_g_per_cm3": 8.45, "volume_Å3_per_atom": 22.59, "magnetic_order": "antiferromagnetic", "kind_of_order_is_decided_in_this_method": true, "net_moment_μB_per_formula_unit": 0.0, "formation_energy_with_spin_orbit_eV_per_atom": -0.748, "band_gap_with_spin_orbit_eV": 0.0, "states_at_fermi_level_with_spin_orbit_per_eV_per_atom": 0.55, "dimensions_of_bonding": 3, "is_polar": false, "nearest_neighbours_Å": {"Ni–Sb": 2.53, "Sb–Sb": 3.07, "Gd–Ni": 3.16}, "neighbours": {"Gd": "4 Ni at 3.16 Å and 8 Sb (4 at 3.23 and 4 at 3.30 Å) [1 more Sb at 3.58 Å]", "Ni": "4 Sb at 2.53 Å, 4 Ni at 3.07 Å and 4 Gd at 3.16 Å", "Sb1": "4 Sb at 3.07 Å and 4 Gd at 3.30 Å", "Sb2": "4 Ni at 2.53 Å and 4 Gd at 3.23 Å [1 more Gd at 3.58 Å]"}, "lowest_mixture_of_other_formulas": [{"formula": "GdSb", "space_group": "Fm-3m", "share_of_atoms": 0.5, "formation_energy_eV_per_atom": -1.351, "structure_is_from": "the Materials Project"}, {"formula": "NiSb", "space_group": "P6_3/mmc", "share_of_atoms": 0.5, "formation_energy_eV_per_atom": -0.255, "structure_is_from": "the Materials Project"}], "energy_above_that_mixture_meV_per_atom": 54}, "structure": {"origin_choice": 2, "cell": {"a": 4.348, "c": 9.557}, "sites": [["Gd", "2c", 0.25, 0.25, 0.2396], ["Ni", "2a", 0.75, 0.25, 0], ["Sb", "2b", 0.75, 0.25, 0.5], ["Sb", "2c", 0.25, 0.25, 0.8646]], "relaxed_in": "r²SCAN", "before_relaxation": {"source": "a calculated one from the Open Quantum Materials Database", "space_group": "P4/nmm", "origin_choice": 2, "cell": {"a": 4.364, "c": 9.467}, "sites": [["Gd", "2c", 0.25, 0.25, 0.2391], ["Ni", "2a", 0.75, 0.25, 0], ["Sb", "2b", 0.75, 0.25, 0.5], ["Sb", "2c", 0.25, 0.25, 0.8587]]}}, "notes_on_the_results": {"notes": ["The formation energy is relative to ferromagnetic hcp Gd, ferromagnetic fcc Ni and rhombohedral Sb.", "The relaxed crystal is itself among the listed phases, one built by analogy."]}, "run_times": {"relaxation_and_ground_state": ["r²SCAN single point, 5 runs (8 atoms, spin-polarised): from 11 s (64 k-points) to 49 s (486 k-points) on 4 vCPUs (AMD EPYC), summing to 2.4 min.", "r²SCAN single point, 4 runs (16 atoms, 128 k-points, spin-polarised, light settings): 12 to 26 s each on 16 vCPUs (AMD EPYC), summing to 71 s.", "r²SCAN relaxation, 3 runs (8 atoms, spin-polarised): from 14 s (216 k-points, 6 steps) to 43 s (486 k-points, 4 steps) on 16 vCPUs (AMD EPYC), summing to 77 s.", "r²SCAN single point with band energies (8 atoms, 486 k-points, bands at 126 k-points, spin-polarised): 23 s on 16 vCPUs (AMD EPYC).", "r²SCAN single point with density of states (8 atoms, 147 k-points, 1,176-point k-mesh for the density of states, spin-polarised): 21 s on 16 vCPUs (AMD EPYC).", "r²SCAN+SOC single point with density of states (8 atoms, 147 k-points, 1,176-point k-mesh for the density of states): 2.6 min on 16 vCPUs (AMD EPYC).", "Together these used 1.7 vCPU-hours."]}}